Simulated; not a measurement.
{"fragment": "Cl", "formula": "Cl", "covered_by": "Si*, 6 in the cell, or 4.8 a nm²", "face": "tetragonal MoSi₂(112)", "about": "Part of a network of reactions for the thermal atomic layer deposition of MoSi2 on itself. The slab was cut from the crystal at rev-vdW-DF2's lattice (a = 3.215, c = 7.867 Å), and is 8.3 Å thick, with its lowest 57% of atoms held and Si outermost. In rev-vdW-DF2 it had the lowest surface energy of 19 endings of 9 low-index faces that aren't polar, each in its smallest cell, at chemical potentials midway between those of the film's equilibria with its two neighbouring solids. In rev-vdW-DF2's tests of this slab with Cl, CO and an adatom, a finer k-mesh than the energies' moved an energy of adsorption by up to 0.02 eV (1.8%), a wider cell (where the site was the same) by 0.03 eV (2.3%), and more held layers by 0.09 eV (7.4%), where the percentages are of those energies' mean size. Its outer atoms shift off their symmetric places, in patterns that lie within 0.02 eV a cell of one another. The film is taken to be this form of the crystal, though it may grow in another, or be amorphous.", "method": "Plane-wave PAW DFT in our DFT code. rev-vdW-DF2 made the structures and vibrations, from starts that learned potentials proposed, and r²SCAN+rVV10, optB88-vdW and RPBE are single points on those structures. optB88-vdW is close kin to rev-vdW-DF2, so their agreement shows little. RPBE has no dispersion, so it binds large fragments too weakly, to the slab and to each other. A star marks what is adsorbed. Energies are electronic, with no zero-point energy unless they say so. PET-MAD ran with D3 dispersion. The slab is Mo24Si60, with its lowest 48 atoms held, in a cell of 1.24 nm² by 25 Å, with a dipole correction. Its k-mesh is 2×2 shifted for structures and 3×3 for energies, which are extrapolated from a Gaussian smearing of 0.2 eV. Each energy had a search for lower electronic states. rev-vdW-DF2's also tested for a magnet, and the other methods have spin only where it found one. In a bond or a structure the slab's atoms are marked (s) and the layer's (l), and z is from the slab's highest atom under the layer alone. Atoms count as bonded within 1.22 times the sum of their covalent radii plus 0.1 Å, and hollows of different stacking aren't told apart. Wavenumbers are with the slab held still, so by the reduced mass the stretch of a bond to one of its atoms is too low, by up to about half where that atom is much the lighter. The layer is held still too, so the stretch of a heavy atom's bond to one of its light atoms can be several times too low. The layer serves as the surface. Its atoms stay near their places in the lowest arrangement found in which all touch the slab, and none of the slab's moves by over about 1.8 Å. Each energy is taken against that layer alone. Whatever the equation names is added to the whole layer. Whether such a layer would form, or last at a process's temperature, isn't tested here.", "the_layer_alone_in_rev-vdW-DF2": {"copies_by_their_bonds": {"Si to 5 Si": 2, "Si to 1 Mo and 4 Si": 2, "Si to 1 Mo and 2 Si": 2}, "contacts_of_bonding_length_between_copies": {"Si–Si": 2}, "it_rebuilds_the_face": "It moves atoms of the slab by up to about 1.3 Å."}, "known_errors": ["Against 9 binding energies of H, O and small molecules on Ru, Rh and Ir, derived from measurements, the mean absolute error was 0.33 eV (29% of the mean size) in rev-vdW-DF2, 0.49 (43%) in r²SCAN+rVV10, 0.33 (29%) in optB88-vdW and 0.29 (25%) in RPBE. In rev-vdW-DF2, all of them were too strong. RPBE's error is mostly that of NH₃ and two alkanes, which it binds too weakly or not at all. In rev-vdW-DF2, 7 differences between them of over 0.2 eV (0.61 on average) were 25% off, and 100% had the right sign. So rev-vdW-DF2 missed our pass mark (0.2 eV and 25%, with differences under 50% off and 85% right in sign). Trends between faces are barely tested. No measured case had a halogen, a precursor or a large ligand, or was on Mo or a compound.", "That check is of clean faces. Among spectators only two values were checked, water's binding among O on Ru and CO's barrier to burning among O on Rh (with 0.44 of a layer, against the measured 0.5), and the mean absolute error was 0.18 eV (20% of the mean size) in rev-vdW-DF2, 0.33 (37%) in r²SCAN+rVV10, 0.18 (21%) in optB88-vdW and 0.27 (30%) in RPBE. These are too few for a pass.", "A lower arrangement may exist. A fragment that is no step's reactant has seldom had such a start.", "Of 161 random states and tops on covered faces, a search twice as long from another seed found one lower by over 0.1 eV for 29 (18%), by 1.12 eV at most, and only a higher one for 25. It found one for 1 of the 2 that had none.", "In 14 random cases with no spin in the narrower cells, VASP's r²SCAN+rVV10 gave the saddles' heights over their two ends within 0.008 eV of this program's on average (1.0% of their mean size), and 0.04 eV at worst."], "search": "The learned potential PET-MAD relaxed 32 starts. Another learned potential relaxed the lowest again, with more starts. DFT relaxed 4 of the proposed structures.", "reaction": "Cl(g) → Cl*", "its_energy_eV": {"covered": {"rev-vdW-DF2": -3.74, "r²SCAN+rVV10": -3.81, "optB88-vdW": -3.73, "RPBE": -3.32, "range": "0.49 eV, 13% of their mean size (0.08 eV without RPBE)", "signs": "agree"}, "clean": {"rev-vdW-DF2": -3.78, "r²SCAN+rVV10": -3.88, "optB88-vdW": -3.77, "RPBE": -3.45}}, "rise_from_the_clean_face_eV": {"rev-vdW-DF2": 0.04, "r²SCAN+rVV10": 0.07, "optB88-vdW": 0.04, "RPBE": 0.13, "range": "0.09 eV, of values near zero (0.03 eV without RPBE)", "signs": "agree"}, "in_rev-vdW-DF2": {"bonded": "Cl to 1 Si", "bonded_on_the_clean_face": "Cl to 1 Si", "bonds_to_the_slab_Å": {"Cl1–Si(s)": [2.12]}, "bader_charge_e": -0.74, "work_function_eV": {"the_layer_alone": 4.69, "with_it": 4.83}, "structure_Å": "Cl1 0.00 0.00 1.48; Si(s) 0.21 0.09 -0.63"}, "notes_on_the_results": {"doubts": ["In rev-vdW-DF2 2 of 4 starts of Cl* didn't stay as they were. The lowest of those moved an atom of the surface by 1.6 Å, 0.20 eV above the given state."]}, "run_times": ["a search for a fragment's layers with the learned potential PET-MAD (113 atoms): 2,237 s on 16 vCPUs (AMD EPYC).", "anneals by molecular dynamics, and relaxations with a learned potential, and not DFT (90 atoms): 130 s on one shared H100.", "relaxations with a learned potential, and not DFT, 2 runs (90 to 91 atoms): 1 to 6 s each on one shared H100.", "rev-vdW-DF2 relaxation of a slab in our DFT code, 9 runs (90 to 91 atoms): 45 to 138 s each on 16 vCPUs (AMD EPYC, Intel Xeon).", "rev-vdW-DF2 single point on a slab in our DFT code, with a search for lower electronic states, 3 runs (90 to 91 atoms): 27 to 299 s each on 16 vCPUs (AMD EPYC, Intel Xeon).", "a search for a fragment's poses with the learned potential PET-MAD (91 atoms): 81 s on 16 vCPUs (AMD EPYC).", "r²SCAN+rVV10 single point on a slab in our DFT code, with a search for lower electronic states, 2 runs (90 to 91 atoms): 81 to 114 s each on 16 vCPUs (AMD EPYC).", "optB88-vdW single point on a slab in our DFT code, with a search for lower electronic states, 2 runs (90 to 91 atoms): 35 to 54 s each on 16 vCPUs (AMD EPYC, Intel Xeon).", "RPBE single point on a slab in our DFT code, with a search for lower electronic states, 2 runs (90 to 91 atoms): 41 to 73 s each on 16 vCPUs (AMD EPYC, Intel Xeon).", "rev-vdW-DF2 force constants of an adsorbate by finite differences in our DFT code (91 atoms): 142 s on 16 vCPUs (Intel Xeon)."]}